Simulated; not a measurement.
{"formula": "(HBr)2(Se2Br2)", "space_group": "P1", "property": "band gap", "method": {"name": "HSE06, without phonons or spin–orbit coupling, but for the values that name the coupling", "program": "dft", "known_error": ""}, "notes": ["HSE06's band edges were sought on its k-mesh, at points where the ground state's bands lie at or near their edges, and where its own levels pointed to a narrower gap. So a place that symmetry doesn't fix is usually taken from those bands, and is only rough.", "Coordinates of k are in the reciprocal axes of the conventional cell."], "caution": "The crystal's structure or ground state is in some doubt; see the notes after the results.", "values": {"band_gap_eV": 2.18, "gap_type": "indirect", "valence_top_at": "near k = (−0.14, 0.18, 0.21)", "conduction_bottom_at": "near k = (−0.09, 0.2, 0.48)", "least_direct_gap_eV": 2.21, "least_direct_gap_at": "near k = (−0.1, 0.21, 0.23)", "band_gap_with_spin_orbit_eV": 2.1}, "structure": {"cell": {"a": 3.943, "b": 6.884, "c": 8.857, "alpha": 89.83, "beta": 104.92, "gamma": 103.53}, "sites": [["H", "1a", 0, 0, 0], ["H", "1a", 0.45, 0.2505, 0.9012], ["Se", "1a", 0.3667, 0.7579, 0.3001], ["Se", "1a", 0.8952, 0.5024, 0.3245], ["Br", "1a", 0.0318, 0.9544, 0.8457], ["Br", "1a", 0.7261, 0.4372, 0.9473], ["Br", "1a", 0.9487, 0.4793, 0.5946], ["Br", "1a", 1.1277, 0.0635, 0.2797]], "relaxed_in": "r²SCAN+rVV10", "starting_structure": "a calculated one from the Alexandria database"}, "ground_state": {"method": "r²SCAN+rVV10", "program": "dft", "energy_above_hull_meV_per_atom": 28, "band_gap_eV": 1.54, "magnetic_order": "none"}, "notes_on_the_results": {"notes": ["At their nearest, the two edges' k-points lie 0.23 Å⁻¹ apart.", "The gap with spin–orbit coupling is HSE06's, less the 0.08 eV that the coupling takes from the gap in r²SCAN on this structure.", "The remaining notes are on the crystal's structure and ground state.", "The crystal's relaxation moved far from the starting structure."]}, "run_times": {"this_property": ["HSE06 single point with band energies (8 atoms, 48 k-points, bands at 4 k-points): 23 s on 16 vCPUs (Intel Xeon).", "r²SCAN single point (8 atoms, 48 k-points): 19 s on 4 vCPUs (Intel Xeon).", "r²SCAN single point (8 atoms, 192 k-points): 17 s on 16 vCPUs (Intel Xeon).", "r²SCAN single point with band energies (8 atoms, 48 k-points, bands at 171 k-points): 12 s on 16 vCPUs (Intel Xeon).", "r²SCAN single point with band energies, 5 runs (8 atoms, 48 k-points): from 19 s (bands at 75 k-points) to 30 s (bands at 45 k-points) on 4 vCPUs (Intel Xeon), summing to 1.9 min.", "r²SCAN+SOC single point with band energies (8 atoms, 48 k-points, with a search for the band edges over many further k-points): 93 s on 16 vCPUs (Intel Xeon).", "Together these used 47 vCPU-minutes.", "Of these, the runs added for a study of the band edges with spin–orbit coupling (methods run: r²SCAN, r²SCAN+SOC) used 41 vCPU-minutes.", "A calculation may also rest on runs that weren't added for it."]}}